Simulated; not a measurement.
{"formula": "Ca5(PO4)3F", "space_group": "P6_3/m", "property": "relaxed structure and ground state", "method": {"name": "optB88-vdW", "program": "VASP 6.6.1", "in_general": "The crystal is relaxed with density functional theory in VASP, a plane-wave PAW code, using optB88-vdW, a nonlocal van der Waals functional, with spin. DFT starts from a learned potential's guess (PET-MAD or PET-OMat) where that lies near the starting structure, and from the starting structure too where the guess goes far. A few collinear magnetic orders are tried wherever a moment survives, and the relaxation keeps the starting symmetry unless such an order lowers it. All this is at 0 K, for perfectly ordered crystals, without zero-point energy, spin–orbit coupling or a Hubbard U. VASP gives the energies, forces and stresses, and our own optimiser moves the atoms and the cell, with the stress corrected for the finite cutoff."}, "values": {"volume_Å3_per_atom": 12.5, "density_g_per_cm3": 3.19, "formation_energy_eV_per_atom": -3.235, "band_gap_eV": 5.69, "least_direct_gap_eV": 5.74, "magnetic_order": "none"}, "structure": {"cell": {"a": 9.392, "c": 6.871}, "sites": [["Ca", "4f", "1/3", "2/3", 0.0007], ["Ca", "6h", 0.0048, 0.2473, 0.25], ["P", "6h", 0.3983, 0.3688, 0.25], ["O", "6h", 0.1591, 0.6739, 0.25], ["O", "6h", 0.5325, 0.1224, 0.25], ["O", "12i", 0.0859, 0.3413, 0.5685], ["F", "2a", 0, 0, 0.25]], "relaxed_in": "optB88-vdW", "starting_structure": "a measured one from the Crystallography Open Database", "before_relaxation": {"space_group": "P6_3/m", "cell": {"a": 9.372, "c": 6.883}, "sites": [["Ca", "4f", "1/3", "2/3", 0.0011], ["Ca", "6h", 0.0071, 0.249, 0.25], ["P", "6h", 0.3984, 0.369, 0.25], ["O", "6h", 0.1575, 0.6731, 0.25], ["O", "6h", 0.5335, 0.1211, 0.25], ["O", "12i", 0.084, 0.3411, 0.5708], ["F", "2a", 0, 0, 0.25]]}}, "measured": ["Measured at an unlisted temperature: a = 9.372 Å and c = 6.883 Å (source paper unknown; COD 2104755). The relaxed volume is 0.2% larger. In the measured cell, the relaxed fractional coordinates put every atom within 0.03 Å of its measured place."], "notes_on_the_results": {"notes": ["Relaxed Ca₅(PO₄)₃F: space group P6_3/m, 42 atoms in the primitive cell, 12.50 Å³ per atom, 3.19 g/cm³", "Neighbours: Ca1 has 9 O (3 at 2.39, 3 at 2.45 and 3 at 2.80 Å). Ca2 has 1 F at 2.30 Å and 6 O at 2.34 to 2.71 Å [distorted CaFO₆ pentagonal bipyramid]. P has 4 O (3 at 1.55 and 1 at 1.56 Å). O1 and O3 have 1 P at 1.55 Å and 3 Ca (2 at 2.34 to 2.47 and 1 at 2.71 to 2.80 Å). O2 has 1 P at 1.56 Å and 3 Ca (1 at 2.36 and 2 at 2.45 Å). F has 3 Ca at 2.30 Å. The shortest Ca–Ca distance is 3.43 Å.", "Formation energy: −3.235 eV per atom, from fcc Ca (space group Fm-3m), black P (space group Cmce; measured enthalpies start from red P or else from white P, which lies higher), O₂ molecules and F₂ molecules.", "Magnetism: no moments survive from a start with parallel spins.", "Band gap (optB88-vdW): 5.69 eV, indirect, from a point near k = (0.2, 0.09, 0) to Γ. At their nearest, the two edges' k-points lie 0.20 Å⁻¹ apart. The least direct gap is 5.74 eV, at Γ. Here k is in the reciprocal axes of the conventional cell."]}, "run_times": {"this_calculation": ["The learned potential PET-MAD, first guess at the structure, which DFT may not use (42 atoms): 18 s on 4 vCPUs (Intel Xeon).", "VASP, optB88-vdW single point, 2 runs (42 atoms): 2.4 min (12 k-points, spin-polarised, light settings) and 3.9 min (80 k-points) on 32 vCPUs.", "The learned potential PET-OMat, finite-difference Hessian to precondition DFT's relaxation (42 atoms): 11 s on 4 vCPUs (Intel Xeon).", "VASP, optB88-vdW relaxation (42 atoms, 12 k-points, 4 steps): 6.0 min on 32 vCPUs (AMD EPYC).", "VASP, optB88-vdW single point with band energies (42 atoms, 36 k-points, bands at 80 k-points): 18 min on 32 vCPUs (Intel Xeon).", "Together these used 16 vCPU-hours."]}}